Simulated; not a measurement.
{"formula": "V6FePt", "space_group": "Amm2", "property": "magnetic ground state among collinear orders", "method": {"name": "r²SCAN", "program": "dft", "known_error": "On metals of V to Ni other than oxides and halides in our tests, it told rightly whether a magnet has a net moment or is an antiferromagnet in 82 of 96, made strong magnets' net moments 14% too large on average, and gave moments to 13 of 22 that have no magnetic order. Its competing phases and elements may have used any of our builds. Put on one zero, their energies agreed within 0.13 meV per atom in nine of ten, but about one magnetic run in fifty ended in another state."}, "notes": ["The moments are spins alone, and a site's is that within a sphere whose radius is about 0.4 of its atom's shortest bond.", "A label such as V1 counts that element's sites, in the structure's order.", "The values with spin–orbit coupling rest on a further run, with no atom moved and the spins started along c. All the others leave it out.", "The polarisation is averaged over about 0.1 eV.", "Moments that are too large can reverse the polarisation's sign, as they do in iron.", "r²SCAN puts the magnetic metals Cr, Fe and Co too low in energy beside many of their compounds, so one that has been made can seem unstable, most of all where that element is among its competing phases.", "In our tests r²SCAN made most magnetic metals' net moments too large, a few by over half. A weak moment can be several times too large, and even a large one may not be real."], "caution": "Some of these results are doubtful; see the notes after them.", "structure": {"cell": {"a": 3.035, "b": 8.433, "c": 8.302}, "sites": [["V", "2a", 0, 0, 0], ["V", "2b", 0.5, 0, 0.2423], ["V", "4d", 0, 0.2443, 0.2418], ["V", "4e", 0.5, 0.2476, 0.495], ["Fe", "2a", 0, 0, 0.4824], ["Pt", "2b", 0.5, 0, 0.7453]], "relaxed_in": "r²SCAN", "starting_structure": "a calculated one from the Alexandria database"}, "values": {"magnetic_order": "ferrimagnetic", "kind_of_order_is_decided_in_this_method": true, "net_moment_μB_per_formula_unit": 1.47, "magnetisation_T": 0.16, "site_moments_μB": {"V1": 0.24, "V2": -0.58, "V3": 0.56, "V4": -0.81, "Fe": 2.58, "Pt": 0.09}, "spin_polarisation_at_fermi_level_percent": 15, "with_spin_orbit": {"sizes_of_spin_moments_μB": {"V": {"from": 0.26, "to": 0.84}, "Fe": 2.57}, "net_spin_moment_μB_per_formula_unit": 1.36}, "without_it_on_the_same_k_points": {"sizes_of_spin_moments_μB": {"V": {"from": 0.26, "to": 0.85}, "Fe": 2.58}, "net_spin_moment_μB_per_formula_unit": 1.36}, "list_of_orders": [{"order": "parallel spins on Fe with V2 and V4 opposed", "energy_meV_per_magnetic_atom": 0}, {"order": "spins opposed in none of the Fe–Fe pairs at 3.03 Å and all at 5.92 Å", "energy_meV_per_magnetic_atom": 15.2}, {"order": "spins opposed in all of the Fe–Fe pairs at 3.03 Å and all at 5.92 Å", "energy_meV_per_magnetic_atom": 42}, {"order": "spins opposed in all of the Fe–Fe pairs at 3.03 Å and none at 5.92 Å", "energy_meV_per_magnetic_atom": 46}]}, "ground_state": {"method": "r²SCAN", "program": "dft", "energy_above_hull_meV_per_atom": 81}, "notes_on_the_results": {"notes": ["By their coarse meshes of k-points, the list's energies can be several meV off.", "Another structure of this formula, one built by analogy with a form of V₆FeNi, in space group Pm-3, lies 66 meV per atom below the crystal.", "Spins are opposed in all of the Fe–V2 pairs at 2.51 Å and in all of the V3–V4 pairs at 2.55 Å.", "This is the lowest state found from 50 collinear starts. The list's distances and energies, per magnetic atom, are from rougher runs with fewer k-points, on the structure relaxed from parallel spins. With the two compared states relaxed and with the full k-points, the best other state whose large spins aren't parallel lies 13.8 meV per magnetic atom higher. The list leaves out the state without moments, which lies at +93. The atoms that count as magnetic here are 5/6 of the V and all of the Fe."]}}